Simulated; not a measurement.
{"formula": "Y5CoSe4", "space_group": "I4/m", "property": "electric field gradients and quadrupole couplings", "method": {"name": "r²SCAN", "program": "dft", "known_error": "In our tests on 74 crystals, none a known magnet or with a U, 83 quadrupole couplings lay typically 10% from the measured ones, but small ones can be far off, and in four salts with nearly degenerate d orbitals Fe's Mössbauer splittings were mostly 1.6 to 3 times too large."}, "notes": ["The gradients are for atoms at rest. Vzz is the tensor's principal value of largest size. A coupling is the size of eQVzz/h, for the isotope's tabulated quadrupole moment Q (Stone, IAEA, INDC(NDS)-0833, 2021). A site's number counts its element's sites in the structure's order.", "The remaining notes are on the crystal's structure and ground state.", "r²SCAN can give a metal moments that are too large, or that the real one lacks, and can choose the wrong order."], "caution": "Some of these results are doubtful; see the notes after them.", "structure": {"cell": {"a": 9.137, "c": 5.81}, "sites": [["Y", "2a", 0, 0, 0], ["Y", "8h", 0.2308, 0.4099, 0], ["Co", "2b", 0, 0, 0.5], ["Se", "8h", 0.0938, 0.6939, 0]], "relaxed_in": "r²SCAN", "starting_structure": "a calculated one from the Alexandria database"}, "values": {"sites": {"Y1": {"Vzz_1e21_V_per_m2": -13.9, "asymmetry": 0.01}, "Y2": {"Vzz_1e21_V_per_m2": -2.03, "asymmetry": 0.43}, "Co": {"Vzz_1e21_V_per_m2": -10.9, "asymmetry": 0.05, "Vzz_axis": "along c", "isotope": "59Co", "quadrupole_coupling_size_MHz": 111, "highest_NQR_line_MHz": 23.7}, "Se": {"Vzz_1e21_V_per_m2": -3.94, "asymmetry": 0.81}}}, "ground_state": {"method": "r²SCAN", "program": "dft", "energy_above_hull_meV_per_atom": 30, "magnetic_order": "antiferromagnetic"}, "notes_on_the_results": {"notes": ["By Löwdin's projections, Co's d orbitals hold 7.89 electrons, and dxy + dx²−y² − (dxz + dyz)/2 − dz² is −0.06, with z along the axis of Vzz. These counts move charge from anions to cations, so they compare only between sites with like neighbours, and to about 0.03 electron. A positive imbalance makes Vzz more positive, but uneven p orbitals, which aren't counted, often outweigh it.", "At Y1, Y2 and Se, a coarser mesh of k-points may change the gradient by up to a quarter, or by 0.04 × 10²¹ V/m² where it is small.", "The gradients are those of the magnetic state, whose order, uneven filling of the orbitals or slight distortion can give a site a gradient or an asymmetry that the structure's symmetry forbids. Where it makes a site's atoms differ, the largest is given. Vzz runs from −2.03 to −1.87 at Y2 and from −3.94 to −3.72 at Se. An NQR line leaves out the hyperfine field of that order, which would split it.", "Where the asymmetry is near 1, Vzz's sign and axis say little.", "The remaining notes are on the crystal's structure and ground state.", "The ground state's bands, in r²SCAN, touch or overlap only slightly, and that functional can close a real gap."]}, "run_times": {"this_property": ["r²SCAN single point with electric field gradients, 2 runs (20 atoms, spin-polarised): 2.1 min (216 k-points) and 15 min (440 k-points) on 16 vCPUs (AMD EPYC).", "r²SCAN single point (20 atoms, 216 k-points, spin-polarised): 3.1 min on 16 vCPUs (AMD EPYC).", "Together these used 5.3 vCPU-hours."]}}